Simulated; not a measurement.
{"formula": "CuCo3(PO4)4", "space_group": "Pm", "property": "effective masses", "method": {"name": "r²SCAN+U without spin–orbit coupling or phonons, as the bare bands' conductivity masses, averaged over each edge's carriers at 300 K", "program": "The DFT code and BoltzTraP2 26.3.1"}, "notes": ["A carrier's mass is the harmonic mean over directions.", "The distance to the next band is the least at one k-point, among the states within 0.1 eV of the edge.", "The masses are averaged over magnetic domains.", "The moments are held in their order, which a real crystal may have lost at 300 K. Another order, even of nearly the same energy, can halve or double a heavy mass.", "Values are capped at 50 mₑ. A heavier mass is only rough, and the interpolation's noise can make it far too light.", "These masses can depend strongly on the U, and with the same U two codes differed by a quarter in one of our tests. Real carriers in such a crystal may hop as small polarons, which are left out.", "The remaining notes are on the crystal's structure and ground state.", "r²SCAN binds monovalent Cu in oxides too weakly against divalent Cu and the metal, by about 0.1 eV for each Cu atom in our test against measurement. So it makes Cu₂O unstable against CuO and Cu, though the real one is stable.", "In our tests on oxides, the gap in r²SCAN with a U missed measured ones by 0.5 eV on average, and was about as often too wide as too narrow.", "r²SCAN+U can choose the wrong magnetic order, or give one to a crystal that really has none."], "caution": "Some of these results are doubtful; see the notes after them.", "values": {"electron_mass_mₑ": 1.6, "electron_masses_by_direction_mₑ": {"along b": 0.54, "at 23° from [101]": 34, "at 15° from [10−1]": "over 50"}, "electron_density_of_states_mass_mₑ": 6.8, "effective_density_of_conduction_states_at_300_K_per_cm3": 4.5e+20, "distance_to_the_next_conduction_band_of_its_spin_eV": 0.4, "hole_mass_mₑ": 3.5, "hole_masses_by_direction_mₑ": {"along b": 1.6, "at 2° from the normal to the ab plane": 6.0, "at 2° from a": 15}, "hole_density_of_states_mass_mₑ": 4.3, "effective_density_of_valence_states_at_300_K_per_cm3": 2.2e+20, "distance_to_the_next_valence_band_of_its_spin_eV": 0.04}, "structure": {"cell": {"a": 4.776, "b": 5.814, "c": 9.816, "beta": 93.09}, "sites": [["Cu", "1a", -0.0167, 0, 0.0042], ["Co", "1a", 0.2908, 0, 0.5221], ["Co", "1b", 0.4162, 0.5, 0.0946], ["Co", "1b", 0.7743, 0.5, 0.5952], ["P", "1a", 0.4599, 0, 0.2068], ["P", "1a", 0.7765, 0, 0.7066], ["P", "1b", 0.248, 0.5, 0.4058], ["P", "1b", 0.9295, 0.5, 0.9047], ["O", "1a", 0.0871, 0, 0.6886], ["O", "1a", 0.1383, 0, 0.1758], ["O", "1a", 0.5058, 0, 0.3609], ["O", "1a", 0.7258, 0, 0.8598], ["O", "1b", 0.1841, 0.5, 0.2536], ["O", "1b", 0.5686, 0.5, 0.4299], ["O", "1b", 0.6202, 0.5, 0.9228], ["O", "1b", 1.001, 0.5, 0.7544], ["O", "2c", 0.0962, 0.3023, 0.9814], ["O", "2c", 0.1108, 0.2923, 0.478], ["O", "2c", 0.5901, 0.2135, 0.1414], ["O", "2c", 0.6122, 0.2024, 0.6336]], "relaxed_in": "r²SCAN+U (U = 2.3 eV on Co)", "starting_structure": "a calculated one from the Alexandria database"}, "ground_state": {"method": "r²SCAN+U", "program": "dft", "energy_above_hull_meV_per_atom": 82, "magnetic_order": "antiferromagnetic", "kind_of_order_is_decided_in_this_method": false}, "notes_on_the_results": {"notes": ["Electrons: 0.54 mₑ along b, 34.5 at 23° from [101] and 250 at 15° from [10−1], with a harmonic mean of 1.58. Their density-of-states mass, with all bands and valleys, is 6.83 mₑ. At the edge's own wavevector, the next band of its spin lies 0.55 eV higher. Among the states within 0.1 eV of the edge, that vertical distance falls to about 0.40 eV.", "HSE06 puts a band edge in another valley, so the masses may differ from these.", "The gap of these bands, 0.45 eV, is well under HSE06's, 1.68, but HSE06 can overstate the gaps of such compounds, so either may be the nearer.", "The real crystal may be a metal, without these band edges.", "The magnetic cell is twice as large as the crystal's primitive cell. That folds the bands, so the next band can be the same one, brought from another wavevector.", "The remaining notes are on the crystal's structure and ground state.", "Started from a learned potential's guess instead, DFT relaxes the crystal into another form, with space group Pm and 11.42 Å³ per atom, which is 12 meV per atom lower, and which the energy above the hull doesn't count.", "In its magnetic order, a distortion shifts atoms by up to 0.01 Å, which is averaged out in the structure that is given."], "on_the_method": {"known_error": "We have no test on magnets or on bands as narrow as its holes', whose masses depend strongly on the functional and the U, and whose real carriers often hop as small polarons."}}, "run_times": {"this_property": ["r²SCAN+U single point with band energies, 9 runs (48 atoms, 96 k-points, spin-polarised): from 1.9 min (bands at 1 k-point) to 8.5 min (bands at 160 k-points) on 16 vCPUs (AMD EPYC), summing to 51 min.", "BoltzTraP2, band interpolation and Boltzmann transport (48 atoms, 18 bands, 589 irreducible k-points): 8 s on 4 vCPUs (Intel Xeon).", "Together these used 14 vCPU-hours."]}}